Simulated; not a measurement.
{"formula": "Cs3LaAc2O6", "space_group": "C2/m", "property": "orbital make-up of the electronic states", "method": {"name": "r²SCAN, with Löwdin's projections of the states", "program": "our DFT code", "known_error": "In our tests on 61 crystals, our DFT code and VASP agreed within 0.05 eV on a centre and 1 point on a share nine times in ten, but another choice of orbitals often changes a share by 10 to 60% of itself, and typically moves a centre by 0.1 eV, or by 0.3 for an early metal's d and 0.7 for a metal's p."}, "notes": ["Our DFT code projects the states on free atoms' orbitals, made orthogonal by Löwdin's method, and our own script averages over energy, so counts and shares are approximate.", "A shell's centre is the mean energy of the middle 80% of its filled states, over all its element's atoms, and its marks are the means around their 10% and 90% points. Its count includes its share of the bonds, so a formally empty shell has one too.", "What a shell has below the lowest energy that is counted, as in the 2s bands of N, O and F, is left out, so its count can be short.", "Energies are from the valence-band top, and states are counted down to −12 eV, or −17 for Cs 5p. A shell may have gaps between its marks, so its centre is a mean and needn't be a level. Weight in a distant band can pull a mark far out, and the centre too.", "The shares of the highest filled and the lowest empty state are means over any states that are degenerate with them. Those within 0.3 eV can differ, since a flatter band nearby can outweigh that state.", "The empty d shell of Cs isn't projected on, so the other atoms' shares take in part of that weight.", "The d shells of La and Ac are wide enough to take in part of the neighbours' states, so their weight in the filled states can be too high.", "The f shell of La is empty in the free atom, so its count is mixed in from other states, and its weight in the filled states depends much on the projection.", "The f shell of Ac is empty in the free atom, so its count is mixed in from other states, and its weight in the filled states depends much on the projection.", "These states are calculated without spin–orbit coupling, which would split Cs 5p.", "The remaining notes are on the crystal's structure and ground state.", "The gap in r²SCAN is typically 20 to 30% too narrow, by our tests.", "With spin–orbit coupling a gap in r²SCAN is usually too narrow, so it needn't be nearer the real one than the gap without."], "caution": "Some of these results are doubtful; see the notes after them.", "values": {"filled_shells": {"Cs 5p": {"electrons_per_atom": 5.9, "centre_eV": -8.14, "lower_mark_eV": -9.0, "upper_mark_eV": -7.6}, "La 5d": {"electrons_per_atom": 1.2, "centre_eV": -1.44, "lower_mark_eV": -3.3, "upper_mark_eV": -0.5}, "La 4f": {"electrons_per_atom": 0.2, "centre_eV": -0.67, "lower_mark_eV": -1.8, "upper_mark_eV": -0.3}, "Ac 6d": {"electrons_per_atom": 1.2, "centre_eV": -1.43, "lower_mark_eV": -4.2, "upper_mark_eV": -0.6}, "Ac 5f": {"electrons_per_atom": 0.5, "centre_eV": -1.06, "lower_mark_eV": -6.2, "upper_mark_eV": -0.3}, "O 2p": {"electrons_per_atom": 4.9, "centre_eV": -0.98, "lower_mark_eV": -1.8, "upper_mark_eV": -0.3}}, "shares_within_0.3_eV_of_the_valence_band_top_percent": {"O 2p": 87, "Ac 5f": 2, "Ac 6d": 1, "La 4f": 1, "La 5d": 1, "the rest": 8}, "shares_within_0.3_eV_of_the_conduction_band_bottom_percent": {"Ac 6d": 28, "La 5d": 10, "O 2p": 3, "Ac 5f": 1, "the rest": 57}, "shares_of_the_highest_filled_state_percent": {"O 2p": 88, "Ac 5f": 1, "La 4f": 1, "the rest": 10}, "shares_of_the_lowest_empty_state_percent": {"Ac 6d": 29, "La 5d": 12, "O 2p": 3, "the rest": 56}}, "structure": {"cell": {"a": 6.681, "b": 11.571, "c": 7.281, "beta": 107.8}, "sites": [["Cs", "2a", 0, 0, 0], ["Cs", "4g", 0, 0.3347, 0], ["La", "2d", 0, 0.5, 0.5], ["Ac", "4h", 0, 0.1667, 0.5], ["O", "4i", 0.2324, 0, 0.6739], ["O", "8j", 0.2206, 0.3372, 0.6736]], "relaxed_in": "r²SCAN", "starting_structure": "a calculated one from the Alexandria database"}, "ground_state": {"method": "r²SCAN", "program": "our DFT code", "energy_above_hull_meV_per_atom": 6, "magnetic_order": "none"}, "notes_on_the_results": {"notes": ["The highest energy at which Cs 5p holds most of the states is −7.38 eV, and the next band begins 5.10 eV above that.", "The rest of the states lies in shells that aren't named, such as most elements' outer s, or in no orbital, as between the atoms. At the conduction-band bottom it is so large that the named shells are a poor description. Most metals' empty p shells aren't projected on, so their neighbours' counts and shares take in part of that weight."]}, "run_times": {"this_property": ["Our DFT code, r²SCAN single point with density of states (12 atoms, 100 k-points, 800-point k-mesh for the density of states): 70 s on 16 vCPUs (Intel Xeon)."]}}